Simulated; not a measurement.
{"formula": "AgCu(SO4)2", "space_group": "C2/m", "property": "magnetic ground state among collinear orders", "method": {"name": "r²SCAN", "program": "dft", "known_error": "On oxides and halides that come out as metals without a U in our tests, it told rightly whether a magnet has a net moment or is an antiferromagnet in 25 of 44, and gave moments to 32 of 38 that have no magnetic order. Its competing phases and elements may have used one too. Put on one zero, their energies agreed within 0.13 meV per atom in nine of ten, but about one magnetic run in fifty ended in another state."}, "notes": ["The moments are spins alone, and a site's is that within a sphere whose radius is about 0.4 of its atom's shortest bond.", "A label such as O1 counts that element's sites, in the structure's order.", "r²SCAN binds monovalent Cu in oxides too weakly against divalent Cu and the metal, by about 0.1 eV for each Cu atom in our test against measurement. So it makes Cu₂O unstable against CuO and Cu, though the real one is stable.", "Without a U, r²SCAN can turn an insulating oxide or halide with moments into a metal.", "r²SCAN can give a metal moments that are too large, or that the real one lacks, and can choose the wrong order."], "caution": "Some of these results are doubtful; see the notes after them.", "structure": {"cell": {"a": 7.898, "b": 5.243, "c": 6.982, "beta": 89.49}, "sites": [["Ag", "2a", 0, 0, 0], ["Cu", "2c", 0, 0, 0.5], ["S", "4i", 0.3543, 0, 0.2763], ["O", "4i", 0.2399, 0, 0.4437], ["O", "4i", 0.27, 0, 0.0908], ["O", "8j", 0.0354, 0.2682, 0.7136]], "relaxed_in": "r²SCAN", "starting_structure": "a calculated one, made by putting other elements into a structure from the Materials Project or the Crystallography Open Database and relaxing it with the learned potential PET-OMat"}, "values": {"magnetic_order": "antiferromagnetic", "kind_of_order_is_decided_in_this_method": false, "net_moment_μB_per_formula_unit": 0.0, "site_moments_μB": {"Ag": [0.23, -0.23], "Cu": [0.89, -0.89], "O1": [0.05, -0.05], "O2": [0.06, -0.06], "O3": [0.05, -0.05]}, "list_of_orders": [{"order": "the ground state's order (spins opposed in all of the Cu–Cu pairs at 4.74 Å, none at 5.24 Å and none at 6.98 Å)", "energy_meV_per_magnetic_atom": -3.4}, {"order": "spins opposed in half of the Cu–Cu pairs at 4.74 Å, none at 5.24 Å and all at 6.98 Å", "energy_meV_per_magnetic_atom": -0.1}, {"order": "parallel spins", "energy_meV_per_magnetic_atom": 0}, {"order": "spins opposed in all of the Cu–Cu pairs at 4.74 Å, none at 5.24 Å and all at 6.98 Å", "energy_meV_per_magnetic_atom": 8.2}]}, "ground_state": {"method": "r²SCAN", "program": "dft", "energy_above_hull_meV_per_atom": 11}, "notes_on_the_results": {"notes": ["By their coarse meshes of k-points, the list's energies can be several meV off.", "The magnetic order is undecided, since the lowest states are too close to rank with confidence. One of them has a net moment of 2.0 μB per formula unit, and the values are for another. Spins are opposed in all of the Cu–Cu pairs at 4.74 Å and in none at 5.24 Å. The spins form alternating (100) layers, 3.9 Å apart.", "This is the lowest state found from 12 collinear starts. The list's distances and energies, per Cu, are from rougher runs with fewer k-points, on the structure relaxed from parallel spins. With the full k-points, and relaxed only where that promised a gain, this state lies 4.0 meV per Cu below parallel spins. Relaxing this order promised next to no gain, so its structure is the one to which the parallel start relaxed. The list leaves out further states, from +24 up.", "By our own fit to the orders' energies, the couplings compete. So a non-collinear order, which this search leaves out, is likely to be lower."]}}